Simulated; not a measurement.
{"series": "Hyperfine couplings: pairs of H in oxygen vacancies in amorphous In–Zn oxide (In:Zn = 1:3)", "what_changes": "the site", "about": "These values are gathered from the members' own records, and the series may have further members that aren't given here. A pair of members is compared in the methods that have both. The methods disagree on it if two put it in opposite orders, each by more than any stated margin, and it's otherwise too close to tell if one is within that margin. Signs are counted likewise. A percentage is null where the mean size is within the margin. Agreement between methods doesn't show that they're right.", "quantities": [{"quantity": "the standard deviation of the whole ESR pattern at charge +1 (with a neutral H atom or a hole on O), in mT", "methods_and_checks": ["Plane-wave PAW DFT in VASP 6.6.1, with the potentials In_d, Ga_d_GW, Zn, O and H, at 450 eV, in a periodic amorphous cell of about 72 metal atoms, made self-consistent at the one k-point (¼, ¼, ¼). Each run begins with a rough one in PBEsol, which in a charged cell gives a BRMIX warning, as it starts from neutral atoms. Every run is a single point at a structure that r²SCAN relaxed in our DFT code, in a cell that a learned potential had quenched. A defect's structure is a minimum from a search about one site. It needn't be the lowest there, nor its charge the stable one. The cell has one defect for about 100 O, and a uniform background cancels any charge. Its O are matched to the perfect film's by the least movement, which also names any vacant site, and a distance from the defect is from the nearest of that site and its H. r²SCAN and LAK are meta-GGAs, and HSE06 is a screened hybrid. A hyperfine coupling, as ESR or ENDOR sees it, is between the cell's one unpaired electron and a nucleus, with the atoms at rest, scalar relativity and no spin–orbit coupling. It has an isotropic (Fermi contact) part and a dipolar one, and its principal values include both. The core's polarisation is included for O, and left out for the metals. The nuclear g-factors are 5.586 for ¹H, −0.758 for ¹⁷O, 1.231 for ¹¹⁵In, 1.344 for ⁶⁹Ga and 0.350 for ⁶⁷Zn, from PySCF's table. An atom's spin is that within its own sphere, so the atoms' spins add up to less than one, and H's small sphere holds only about 37% of a neutral H atom's. The spread is the share of the atoms over which the spin lies, by the participation ratio of their spins' sizes. The pattern's standard deviation is that in field of all the ESR lines together, resolved splittings included, from the couplings of all the cell's In, Ga and H, taken as those isotopes, over all directions, at a g of 2 and in a much greater field. It isn't one line's width, and where one nucleus gives most of it, ESR may see separate lines. In, Ga and Zn count as bonded to O within 2.65, 2.35 and 2.5 Å, and to H within 2.45, 2.2 and 2.25, and H to O within 1.3. Such a form is almost never the stable one, and many sites have none. Of about 2,100, 99% lay over the mean of the two neighbouring charges in HSE06, and a neutral H atom by 1.7 to 3.2 eV. In eight small radicals in r²SCAN, each element's largest principal values were on average within 3% of those of PySCF with all electrons. In another, whose spin lies in a p orbital of O, r²SCAN's isotropic part there was 50% too large, and HSE06's 4%. At a Zn with spin in its d shell, the core's term that is left out can exceed the isotropic coupling. In six defects' cells in r²SCAN, four k-points moved the largest isotropic coupling by at most 3%, though in three the gap closed, so a larger cell, which wasn't tried, might not hold the electron so. LAK's and HSE06's values are at r²SCAN's structure, and would differ at their own. No second code has repeated a film. Against the largest principal values at ten nuclei, of interstitial Zn in ZnSe, H in CaF₂, muonium in MgO and the radicals ZnH, GaO and InO, HSE06's median miss was 5%, with eight within 30%, which passes our bars of 15% and three quarters. r²SCAN's was 5%, and LAK's 6%. But the only Ga and In among them, in GaO and InO, were 46 and 68% too small in HSE06, 30 and 44% in r²SCAN, and 10 and 12% in LAK. We found no measured coupling of a vacancy, or in a film."], "members": [{"member": "cell 2, site 141", "note": "Its form relaxes to another structure in HSE06.", "r²SCAN": 9.7, "LAK": 9.5, "HSE06": 12.8}, {"member": "cell 3, site 77", "note": "Its form relaxes to another structure in HSE06.", "r²SCAN": 14.2, "LAK": 12.9, "HSE06": 19.7}, {"member": "cell 6, site 104", "note": "Its form relaxes to another structure in HSE06, and ionises.", "r²SCAN": 7.9, "LAK": 7.7, "HSE06": 9.9}, {"member": "cell 7, site 131", "note": "Its form relaxes to another structure in HSE06, and ionises.", "r²SCAN": 12.2, "LAK": 12.0, "HSE06": 14.1}], "agreement": {"margin": 1.0, "all methods": {"on_each_member's_sign": {"agree": 4, "disagree": 0}, "on_each_pair's_order": {"agree": 5, "disagree": 0, "too_close_to_tell": 1}}, "LAK against r²SCAN": {"on_each_member's_sign": {"agree": 4, "disagree": 0}, "on_each_pair's_order": {"agree": 5, "disagree": 0, "too_close_to_tell": 1}, "mean_difference": -0.475, "mean_absolute_difference_as_percent_of_the_mean_size": 4.3, "mean_absolute_difference_in_changes_between_members_as_percent_of_their_mean_size": 15.4}, "HSE06 against r²SCAN": {"on_each_member's_sign": {"agree": 4, "disagree": 0}, "on_each_pair's_order": {"agree": 6, "disagree": 0}, "mean_difference": 3.13, "mean_absolute_difference_as_percent_of_the_mean_size": 28.4, "mean_absolute_difference_in_changes_between_members_as_percent_of_their_mean_size": 55.6}}}, {"quantity": "¹H's isotropic coupling at an H that isn't a hydroxyl's at charge +1 (with a neutral H atom or a hole on O), in MHz", "methods_and_checks": ["Plane-wave PAW DFT in VASP 6.6.1, with the potentials In_d, Ga_d_GW, Zn, O and H, at 450 eV, in a periodic amorphous cell of about 72 metal atoms, made self-consistent at the one k-point (¼, ¼, ¼). Each run begins with a rough one in PBEsol, which in a charged cell gives a BRMIX warning, as it starts from neutral atoms. Every run is a single point at a structure that r²SCAN relaxed in our DFT code, in a cell that a learned potential had quenched. A defect's structure is a minimum from a search about one site. It needn't be the lowest there, nor its charge the stable one. The cell has one defect for about 100 O, and a uniform background cancels any charge. Its O are matched to the perfect film's by the least movement, which also names any vacant site, and a distance from the defect is from the nearest of that site and its H. r²SCAN and LAK are meta-GGAs, and HSE06 is a screened hybrid. A hyperfine coupling, as ESR or ENDOR sees it, is between the cell's one unpaired electron and a nucleus, with the atoms at rest, scalar relativity and no spin–orbit coupling. It has an isotropic (Fermi contact) part and a dipolar one, and its principal values include both. The core's polarisation is included for O, and left out for the metals. The nuclear g-factors are 5.586 for ¹H, −0.758 for ¹⁷O, 1.231 for ¹¹⁵In, 1.344 for ⁶⁹Ga and 0.350 for ⁶⁷Zn, from PySCF's table. An atom's spin is that within its own sphere, so the atoms' spins add up to less than one, and H's small sphere holds only about 37% of a neutral H atom's. The spread is the share of the atoms over which the spin lies, by the participation ratio of their spins' sizes. The pattern's standard deviation is that in field of all the ESR lines together, resolved splittings included, from the couplings of all the cell's In, Ga and H, taken as those isotopes, over all directions, at a g of 2 and in a much greater field. It isn't one line's width, and where one nucleus gives most of it, ESR may see separate lines. In, Ga and Zn count as bonded to O within 2.65, 2.35 and 2.5 Å, and to H within 2.45, 2.2 and 2.25, and H to O within 1.3. Such a form is almost never the stable one, and many sites have none. Of about 2,100, 99% lay over the mean of the two neighbouring charges in HSE06, and a neutral H atom by 1.7 to 3.2 eV. In eight small radicals in r²SCAN, each element's largest principal values were on average within 3% of those of PySCF with all electrons. In another, whose spin lies in a p orbital of O, r²SCAN's isotropic part there was 50% too large, and HSE06's 4%. At a Zn with spin in its d shell, the core's term that is left out can exceed the isotropic coupling. In six defects' cells in r²SCAN, four k-points moved the largest isotropic coupling by at most 3%, though in three the gap closed, so a larger cell, which wasn't tried, might not hold the electron so. LAK's and HSE06's values are at r²SCAN's structure, and would differ at their own. No second code has repeated a film. Against the largest principal values at ten nuclei, of interstitial Zn in ZnSe, H in CaF₂, muonium in MgO and the radicals ZnH, GaO and InO, HSE06's median miss was 5%, with eight within 30%, which passes our bars of 15% and three quarters. r²SCAN's was 5%, and LAK's 6%. But the only Ga and In among them, in GaO and InO, were 46 and 68% too small in HSE06, 30 and 44% in r²SCAN, and 10 and 12% in LAK. We found no measured coupling of a vacancy, or in a film."], "members": [{"member": "cell 2, site 141, H 152 (InZn2)", "note": "Its form relaxes to another structure in HSE06.", "r²SCAN": 202.0, "LAK": 194.0, "HSE06": 253.0}, {"member": "cell 2, site 141, H 153 (Zn2)", "note": "Its form relaxes to another structure in HSE06.", "r²SCAN": 465.0, "LAK": 446.0, "HSE06": 631.0}, {"member": "cell 3, site 77, H 152 (InZn)", "note": "Its form relaxes to another structure in HSE06.", "r²SCAN": 521.0, "LAK": 503.0, "HSE06": 663.0}, {"member": "cell 3, site 77, H 153 (Zn2)", "note": "Its form relaxes to another structure in HSE06.", "r²SCAN": 168.0, "LAK": 170.0, "HSE06": 174.0}, {"member": "cell 6, site 104, H 152 (Zn2)", "note": "Its form relaxes to another structure in HSE06, and ionises.", "r²SCAN": 25.0, "LAK": 21.0, "HSE06": 32.0}, {"member": "cell 6, site 104, H 153 (Zn2)", "note": "Its form relaxes to another structure in HSE06, and ionises.", "r²SCAN": 370.0, "LAK": 349.0, "HSE06": 520.0}, {"member": "cell 7, site 131, H 152 (InZn)", "note": "Its form relaxes to another structure in HSE06, and ionises.", "r²SCAN": 9.0, "LAK": 7.0, "HSE06": 12.0}, {"member": "cell 7, site 131, H 153 (Zn2)", "note": "Its form relaxes to another structure in HSE06, and ionises.", "r²SCAN": 664.0, "LAK": 649.0, "HSE06": 777.0}], "agreement": {"margin": 10.0, "all methods": {"on_each_member's_sign": {"agree": 7, "disagree": 0, "too_close_to_tell": 1}, "on_each_pair's_order": {"agree": 28, "disagree": 0}}, "LAK against r²SCAN": {"on_each_member's_sign": {"agree": 7, "disagree": 0, "too_close_to_tell": 1}, "on_each_pair's_order": {"agree": 28, "disagree": 0}, "mean_difference": -10.6, "mean_absolute_difference_as_percent_of_the_mean_size": 3.7, "mean_absolute_difference_in_changes_between_members_as_percent_of_their_mean_size": 3.6}, "HSE06 against r²SCAN": {"on_each_member's_sign": {"agree": 7, "disagree": 0, "too_close_to_tell": 1}, "on_each_pair's_order": {"agree": 28, "disagree": 0}, "mean_difference": 79.8, "mean_absolute_difference_as_percent_of_the_mean_size": 26.3, "mean_absolute_difference_in_changes_between_members_as_percent_of_their_mean_size": 28.7}}}, {"quantity": "⁶⁷Zn's isotropic coupling at the metal with the most spin at charge +1 (with a neutral H atom or a hole on O), in MHz", "methods_and_checks": ["Plane-wave PAW DFT in VASP 6.6.1, with the potentials In_d, Ga_d_GW, Zn, O and H, at 450 eV, in a periodic amorphous cell of about 72 metal atoms, made self-consistent at the one k-point (¼, ¼, ¼). Each run begins with a rough one in PBEsol, which in a charged cell gives a BRMIX warning, as it starts from neutral atoms. Every run is a single point at a structure that r²SCAN relaxed in our DFT code, in a cell that a learned potential had quenched. A defect's structure is a minimum from a search about one site. It needn't be the lowest there, nor its charge the stable one. The cell has one defect for about 100 O, and a uniform background cancels any charge. Its O are matched to the perfect film's by the least movement, which also names any vacant site, and a distance from the defect is from the nearest of that site and its H. r²SCAN and LAK are meta-GGAs, and HSE06 is a screened hybrid. A hyperfine coupling, as ESR or ENDOR sees it, is between the cell's one unpaired electron and a nucleus, with the atoms at rest, scalar relativity and no spin–orbit coupling. It has an isotropic (Fermi contact) part and a dipolar one, and its principal values include both. The core's polarisation is included for O, and left out for the metals. The nuclear g-factors are 5.586 for ¹H, −0.758 for ¹⁷O, 1.231 for ¹¹⁵In, 1.344 for ⁶⁹Ga and 0.350 for ⁶⁷Zn, from PySCF's table. An atom's spin is that within its own sphere, so the atoms' spins add up to less than one, and H's small sphere holds only about 37% of a neutral H atom's. The spread is the share of the atoms over which the spin lies, by the participation ratio of their spins' sizes. The pattern's standard deviation is that in field of all the ESR lines together, resolved splittings included, from the couplings of all the cell's In, Ga and H, taken as those isotopes, over all directions, at a g of 2 and in a much greater field. It isn't one line's width, and where one nucleus gives most of it, ESR may see separate lines. In, Ga and Zn count as bonded to O within 2.65, 2.35 and 2.5 Å, and to H within 2.45, 2.2 and 2.25, and H to O within 1.3. Such a form is almost never the stable one, and many sites have none. Of about 2,100, 99% lay over the mean of the two neighbouring charges in HSE06, and a neutral H atom by 1.7 to 3.2 eV. In eight small radicals in r²SCAN, each element's largest principal values were on average within 3% of those of PySCF with all electrons. In another, whose spin lies in a p orbital of O, r²SCAN's isotropic part there was 50% too large, and HSE06's 4%. At a Zn with spin in its d shell, the core's term that is left out can exceed the isotropic coupling. In six defects' cells in r²SCAN, four k-points moved the largest isotropic coupling by at most 3%, though in three the gap closed, so a larger cell, which wasn't tried, might not hold the electron so. LAK's and HSE06's values are at r²SCAN's structure, and would differ at their own. No second code has repeated a film. Against the largest principal values at ten nuclei, of interstitial Zn in ZnSe, H in CaF₂, muonium in MgO and the radicals ZnH, GaO and InO, HSE06's median miss was 5%, with eight within 30%, which passes our bars of 15% and three quarters. r²SCAN's was 5%, and LAK's 6%. But the only Ga and In among them, in GaO and InO, were 46 and 68% too small in HSE06, 30 and 44% in r²SCAN, and 10 and 12% in LAK. We found no measured coupling of a vacancy, or in a film."], "members": [{"member": "cell 2, site 141, Zn 18 (3 O and 1 H)", "note": "Its form relaxes to another structure in HSE06.", "r²SCAN": -4.0, "LAK": -5.0, "HSE06": -8.0}, {"member": "cell 3, site 77, Zn 39 (3 O and 1 H)", "note": "Its form relaxes to another structure in HSE06.", "r²SCAN": -58.0, "LAK": -58.0, "HSE06": -74.0}, {"member": "cell 6, site 104, Zn 44 (2 O and 2 H)", "note": "Its form relaxes to another structure in HSE06, and ionises.", "r²SCAN": -6.0, "LAK": -5.0, "HSE06": -7.0}, {"member": "cell 7, site 131, Zn 35 (4 O and 1 H)", "note": "Its form relaxes to another structure in HSE06, and ionises.", "r²SCAN": -54.0, "LAK": -53.0, "HSE06": -61.0}], "agreement": {"margin": 10.0, "all methods": {"on_each_member's_sign": {"agree": 2, "disagree": 0, "too_close_to_tell": 2}, "on_each_pair's_order": {"agree": 4, "disagree": 0, "too_close_to_tell": 2}}, "LAK against r²SCAN": {"on_each_member's_sign": {"agree": 2, "disagree": 0, "too_close_to_tell": 2}, "on_each_pair's_order": {"agree": 4, "disagree": 0, "too_close_to_tell": 2}, "mean_difference": 0.25, "mean_absolute_difference_as_percent_of_the_mean_size": 2.5, "mean_absolute_difference_in_changes_between_members_as_percent_of_their_mean_size": 3.3}, "HSE06 against r²SCAN": {"on_each_member's_sign": {"agree": 2, "disagree": 0, "too_close_to_tell": 2}, "on_each_pair's_order": {"agree": 4, "disagree": 0, "too_close_to_tell": 2}, "mean_difference": -7.0, "mean_absolute_difference_as_percent_of_the_mean_size": 23.0, "mean_absolute_difference_in_changes_between_members_as_percent_of_their_mean_size": 22.9}}}]}